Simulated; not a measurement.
{"formula": "C32H26F10N2O4", "space_group": "P-1", "property": "band gap", "method": {"name": "HSE06, without phonons or spin–orbit coupling, but for the values that name the coupling", "program": "dft", "known_error": "In our tests on crystals of molecules or rare-gas atoms, HSE06's gap was 2 to 4.6 eV narrower than our G₀W₀'s and 3.8 narrower than one measured band gap, though 0.3 above one edge of absorption."}, "notes": ["Coordinates of k are in the reciprocal axes of the conventional cell."], "structure": {"cell": {"a": 6.741, "b": 7.97, "c": 14.79, "alpha": 76.95, "beta": 80.34, "gamma": 67.39}, "sites": [["C", "2i", 0.0195, 0.0368, 0.04], ["C", "2i", 0.0973, 0.1052, 0.744], ["C", "2i", 0.1459, 0.9031, 0.7514], ["C", "2i", 0.169, 0.8272, 0.6724], ["C", "2i", 0.1745, 0.7842, 0.8376], ["C", "2i", 0.2174, 0.6389, 0.678], ["C", "2i", 0.2263, 0.5942, 0.846], ["C", "2i", 0.2445, 0.5256, 0.7653], ["C", "2i", 0.2457, 0.5568, 0.5928], ["C", "2i", 0.2717, 0.4663, 0.9375], ["C", "2i", 0.2777, 0.3613, 0.3419], ["C", "2i", 0.2909, 0.2026, 0.4068], ["C", "2i", 0.2983, 0.3573, 0.2476], ["C", "2i", 0.3287, 0.0401, 0.3764], ["C", "2i", 0.3385, 0.1947, 0.2154], ["C", "2i", 0.354, 0.0369, 0.282], ["H", "2i", 0.0668, 0.8244, 0.2272], ["H", "2i", 0.1141, 0.1704, 0.6715], ["H", "2i", 0.1667, 0.5247, 0.9959], ["H", "2i", 0.1501, 0.9177, 0.6049], ["H", "2i", 0.168, 0.4552, 0.6051], ["H", "2i", 0.2062, 0.1285, 0.7828], ["H", "2i", 0.1801, 0.6615, 0.5331], ["H", "2i", 0.3017, 0.8424, 0.9434], ["H", "2i", 0.2844, 0.3786, 0.7706], ["H", "2i", 0.256, 0.3356, 0.9363], ["H", "2i", 0.3061, 0.11, 0.1072], ["H", "2i", 0.4376, 0.4338, 0.9521], ["H", "2i", 0.4167, 0.4839, 0.5739], ["O", "2i", 0.2055, -0.0032, 0.0596], ["O", "2i", 0.3664, 0.1949, 0.1232], ["N", "2i", 0.1622, 0.8585, 0.9186], ["F", "2i", 0.2384, 0.5192, 0.3706], ["F", "2i", 0.2601, 0.2075, 0.498], ["F", "2i", 0.2773, 0.5128, 0.186], ["F", "2i", 0.3329, 0.8881, 0.4382], ["F", "2i", 0.3906, 0.8783, 0.2539]], "relaxed_in": "r²SCAN+rVV10", "starting_structure": "a measured one from the Crystallography Open Database"}, "values": {"band_gap_eV": 4.06, "gap_type": "direct", "valence_top_at": "zone-boundary point k = (0.5, 0.5, 0.5)", "conduction_bottom_at": "zone-boundary point k = (0.5, 0.5, 0.5)", "least_direct_gap_eV": 4.06, "band_gap_with_spin_orbit_eV": 4.06}, "ground_state": {"method": "r²SCAN+rVV10", "program": "dft", "energy_above_hull_meV_per_atom": 306, "band_gap_eV": 3.11, "magnetic_order": "none"}, "notes_on_the_results": {"notes": ["The valence bands are as high at a point near k = (0.33, 0.25, −0.25), to within 0.01 eV.", "Spin–orbit coupling doesn't change the gap in r²SCAN on this structure, and so is taken not to change HSE06's.", "The remaining notes are on the crystal's structure and ground state.", "Its volume ends 7% smaller than in the measured structure from which it began. The calculation leaves out thermal and zero-point expansion."]}, "run_times": {"this_property": ["HSE06 single point with band energies (74 atoms, 12 k-points, bands at 6 k-points): 60 s on 32 vCPUs (Intel Xeon).", "r²SCAN single point, 2 runs (74 atoms): 13 s (18 k-points) and 41 s (72 k-points) on 16 vCPUs (Intel Xeon).", "r²SCAN single point with band energies, 2 runs (74 atoms, 18 k-points): 32 s (bands at 24 k-points) and 62 s (bands at 94 k-points) on 16 vCPUs (Intel Xeon).", "r²SCAN+SOC single point with band energies (74 atoms, 18 k-points, with a search for the band edges over many further k-points): 58 s on 16 vCPUs (Intel Xeon).", "Together these used 87 vCPU-minutes.", "Of these, the runs added for a study of the band edges with spin–orbit coupling (methods run: r²SCAN, r²SCAN+SOC) used 55 vCPU-minutes.", "A calculation may also rest on runs that weren't added for it."]}}